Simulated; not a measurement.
{"formula": "YbSe2", "space_group": "P4/nmm", "property": "electric field gradients and quadrupole couplings", "method": {"name": "r²SCAN", "program": "dft", "known_error": "In our tests on 74 crystals, none a known magnet or with a U, 83 quadrupole couplings lay typically 10% from the measured ones, but small ones can be far off, and in four salts with nearly degenerate d orbitals Fe's Mössbauer splittings were mostly 1.6 to 3 times too large."}, "notes": ["The gradients are for atoms at rest. Vzz is the tensor's principal value of largest size. A site's number counts its element's sites in the structure's order.", "Spin–orbit coupling is left out, which can move the gradients at and beside Yb. In our tests it moved some heavy elements' by next to nothing, and Bi's in Bi₂Se₃ by over half.", "The gradients are those of the magnetic state, whose order, uneven filling of the orbitals or slight distortion can give a site a gradient or an asymmetry that the structure's symmetry forbids. Where it makes a site's atoms differ, the largest is given.", "The remaining notes are on the crystal's structure and ground state.", "r²SCAN binds trivalent Yb too weakly, by about 0.6 eV for each Yb atom beyond its usual error, and divalent YbCl₂ by 0.4, in our tests against measurement. It also puts Yb's filled 4f levels too high, which narrows the gap of a compound of divalent Yb or closes it.", "r²SCAN can give a metal moments that are too large, or that the real one lacks, and can choose the wrong order."], "caution": "Some of these results are doubtful; see the notes after them.", "structure": {"origin_choice": 2, "cell": {"a": 3.977, "c": 8.625}, "sites": [["Yb", "2c", 0.25, 0.25, 0.2897], ["Se", "2a", 0.75, 0.25, 0], ["Se", "2c", 0.25, 0.25, 0.6331]], "relaxed_in": "r²SCAN", "starting_structure": "a calculated one from the Materials Project"}, "values": {"sites": {"Yb": {"Vzz_1e21_V_per_m2": null}, "Se1": {"Vzz_1e21_V_per_m2": -39.4, "asymmetry": 0.04, "Vzz_axis": "along c"}, "Se2": {"Vzz_1e21_V_per_m2": -1.9, "asymmetry": 0.98}}}, "ground_state": {"method": "r²SCAN", "program": "dft", "energy_above_hull_meV_per_atom": 40, "magnetic_order": "ferromagnetic", "kind_of_order_is_decided_in_this_method": false}, "notes_on_the_results": {"notes": ["In 10²¹ V/m², Vzz comes out as +6.21 (asymmetry 0.34) at Yb. That isn't given as a value, since the f shell may be partly filled, and this calculation can't be relied on for which of its orbitals are filled.", "At Se2, a coarser mesh of k-points changes the gradient by 6%.", "By Löwdin's projections, Se1's p orbital along the axis of Vzz holds 1.66 electrons, and the two across it 1.25 each on average; Se2's p orbital along the axis of Vzz holds 1.55 electrons, and the two across it 1.53 each on average. These counts move charge from anions to cations, so they compare only between sites with like neighbours, and to about 0.03 electron. In our tests such counts followed large changes of a gradient, but not always those of about 10%.", "Where the asymmetry is near 1, Vzz's sign and axis say little.", "The remaining notes are on the crystal's structure and ground state.", "Learned potentials relaxed some other structures of this formula and put them higher, and DFT didn't calculate them, so one may still be lower.", "A distortion to a lower symmetry strains the crystal by up to 0.4%, which is averaged out in the structure that is given.", "With an open 4f shell on Yb, the crystal may really have a gap: in our tests r²SCAN left none in NaYbS₂, to which HSE06 gave 2.2 eV.", "Spin–orbit coupling takes the ground state's density of states at the Fermi level from 1.48 to 2.84 per eV per atom. So large a change may come from a sharp peak, and is then unreliable.", "Spin–orbit coupling takes the ground state's largest spin moment from 0.53 to 0.34 μB."]}, "run_times": {"this_property": ["r²SCAN single point with electric field gradients, 2 runs (6 atoms, spin-polarised): 68 s (1,280 k-points) and 2.0 min (2,940 k-points) on 16 vCPUs (AMD EPYC).", "r²SCAN single point (6 atoms, 648 k-points, spin-polarised): 2.0 min on 4 vCPUs (AMD EPYC).", "Together these used 58 vCPU-minutes."]}}